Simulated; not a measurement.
{"formula": "BaHgS2", "space_group": "Pmc2_1", "property": "relaxed structure and ground state", "method": {"name": "r²SCAN-L", "program": "VASP 6.6.1", "in_general": "The crystal is relaxed with density functional theory in VASP, a plane-wave PAW code, using r²SCAN-L, a meta-GGA functional that takes the density's Laplacian in place of the orbitals' kinetic energy, with spin. DFT starts from a learned potential's guess (PET-MAD or PET-OMat) where that lies near the starting structure, and from the starting structure too where the guess goes far. A few collinear magnetic orders are tried wherever a moment survives, and the relaxation keeps the starting symmetry unless such an order lowers it. All this is at 0 K, for perfectly ordered crystals, without zero-point energy, spin–orbit coupling, a Hubbard U or long-range dispersion forces. VASP gives the energies, forces and stresses, and our own optimiser moves the atoms and the cell, with the stress corrected for the finite cutoff. With moments it converges badly in VASP at these settings. In our tests on 16 small magnets a tenth of its runs failed, and only four crystals had a result after four or more hours on 16 CPUs. Four elements that it doesn't take here converged in it to energies that seem too low by over 0.1 eV per atom, and a compound could do the same.", "caveats": ["In our tests this functional took one or more elements, which it isn't run on, to energies that seem too low by over 0.1 eV per atom. A compound could do the same."]}, "values": {"volume_Å3_per_atom": 28.35, "density_g_per_cm3": 5.89, "formation_energy_eV_per_atom": -1.331, "band_gap_eV": 1.32, "least_direct_gap_eV": 1.36, "magnetic_order": "none"}, "structure": {"cell": {"a": 4.247, "b": 14.461, "c": 7.385}, "sites": [["Ba", "2a", 0, 0.1013, 0], ["Ba", "2a", 0, 0.3906, 0.3235], ["Hg", "2b", 0.5, 0.1423, 0.5027], ["Hg", "2b", 0.5, 0.3529, 0.8403], ["S", "2a", 0, 0.2242, 0.6168], ["S", "2b", 0.5, 0.0155, 0.2743], ["S", "2b", 0.5, 0.2621, 0.1074], ["S", "2b", 0.5, 0.4692, 0.6139]], "relaxed_in": "r²SCAN-L", "starting_structure": "a measured one from the Crystallography Open Database", "before_relaxation": {"space_group": "Pmc2_1", "cell": {"a": 4.217, "b": 14.409, "c": 7.335}, "sites": [["Ba", "2a", 0, 0.102, 0], ["Ba", "2a", 0, 0.391, 0.3233], ["Hg", "2b", 0.5, 0.1409, 0.5019], ["Hg", "2b", 0.5, 0.351, 0.8359], ["S", "2a", 0, 0.222, 0.6129], ["S", "2b", 0.5, 0.0164, 0.2757], ["S", "2b", 0.5, 0.2628, 0.1047], ["S", "2b", 0.5, 0.4682, 0.6138]]}}, "measured": ["Measured at an unlisted temperature: a = 4.217 Å, b = 14.409 Å and c = 7.335 Å (Wu et al., Inorganic Chemistry, 2015; COD 4342638). The relaxed volume is 1.8% larger. In the measured cell, the relaxed fractional coordinates put every atom within 0.04 Å of its measured place."], "notes_on_the_results": {"notes": ["Relaxed BaHgS₂: space group Pmc2_1, 16 atoms in the primitive cell, 28.35 Å³ per atom, 5.89 g/cm³", "Neighbours: Ba1 has 7 S at 3.18 to 3.34 Å. Ba2 has 7 S (2 at 3.22, 3 at 3.24 and 2 at 3.32 Å). Hg1 has 4 S (1 at 2.49, 2 at 2.57 and 1 at 3.04 Å) [HgS₄, with angles of 84, 97, 111 and 124°; 1 more S at 3.39 Å]. Hg2 has 2 S at 2.37 Å (169° apart) [3 more S at 3.27 Å]. S1 has 2 Hg at 2.57 Å (111° apart) and 2 Ba at 3.24 and 3.34 Å. S2 has 2 Hg at 2.49 and 3.04 Å and 4 Ba (2 at 3.18 and 2 at 3.19 Å). S3 and S4 have 1 Hg at 2.37 Å and 4 Ba at 3.22 to 3.32 Å. The shortest Hg–Hg distance is 3.94 Å.", "Formation energy: −1.331 eV per atom, from bcc Ba (space group Im-3m), fcc Hg (space group Fm-3m, not its usual form) and orthorhombic S₈ (space group Fddd).", "Magnetism: no moments survive from a start with parallel spins.", "Band gap (r²SCAN-L): 1.32 eV, indirect, from a point near k = (0.05, 0, 0) to the zone-boundary point k = (0, 0.5, 0). At their nearest, the two edges' k-points lie 0.23 Å⁻¹ apart. The least direct gap is 1.36 eV, at the zone-boundary point k = (0, 0.5, 0). Here k is in the reciprocal axes of the conventional cell."]}, "run_times": {"this_calculation": ["VASP, r²SCAN-L single point (16 atoms, 12 k-points, spin-polarised, light settings): 8.9 min on 4 vCPUs (AMD EPYC).", "VASP, r²SCAN-L single point (16 atoms, 40 k-points): 9.8 min on 16 vCPUs (AMD EPYC).", "The learned potential PET-OMat, finite-difference Hessian to precondition DFT's relaxation (16 atoms): 9 s on 4 vCPUs (AMD EPYC).", "VASP, r²SCAN-L relaxation (16 atoms, 12 k-points, 3 steps): 9.3 min on 16 vCPUs (AMD EPYC).", "VASP, r²SCAN-L single point with band energies (16 atoms, 24 k-points, bands at 59 k-points): 8.5 min on 16 vCPUs (Intel Xeon).", "Together these used 8.0 vCPU-hours."]}}